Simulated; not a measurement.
{"fragment": "H", "formula": "H", "face": "Rh(100)", "about": "Part of a network of reactions for the thermal atomic layer deposition of Rh on itself. The slab was cut from the crystal at rev-vdW-DF2's lattice (a = 3.811 Å), and is 7.6 Å thick, with its lowest 60% of atoms held. In rev-vdW-DF2 its surface energy is 14% above that of the lowest face that was tried, (111). In rev-vdW-DF2's tests of this slab with Cl, CO and an adatom, a finer k-mesh than the energies' moved an energy of adsorption by up to 0.01 eV (0.6%), a wider cell (where the site was the same) by 0.007 eV (0.4%), and more held layers by 0.02 eV (1.1%), where the percentages are of those energies' mean size.", "method": "Plane-wave PAW DFT. rev-vdW-DF2 made the structures and vibrations, from starts that learned potentials proposed, and r²SCAN+rVV10, optB88-vdW and RPBE are single points on those structures. optB88-vdW is close kin to rev-vdW-DF2, so their agreement shows little, and RPBE has no dispersion, so it binds large fragments too weakly. A star marks what is adsorbed. Each fragment is alone in its cell on a clean face, where a film that grows is crowded and rough. Energies are electronic, with no zero-point energy unless they say so. The slab is Rh80, with its lowest 48 atoms held, in a cell of 1.16 nm² by 22.5 Å, with a dipole correction. Its k-mesh is 2×2 shifted for structures and 3×3 for energies, which are extrapolated from a Gaussian smearing of 0.2 eV. Each energy had a search for lower electronic states. rev-vdW-DF2's also tested for a magnet, and the other methods have spin only where it found one. Free molecules and solids were relaxed in rev-vdW-DF2 too, in cells and meshes of their own, and each method has one cutoff for them and the slab. Atoms count as bonded within 1.22 times the sum of their covalent radii plus 0.1 Å, and hollows of different stacking aren't told apart. Wavenumbers are with the slab held still, so by the reduced mass the stretch of a bond to one of its atoms is too low, by up to about half where that atom is much the lighter.", "search": "The learned potential PET-MAD relaxed 32 starts, which were made by docking it at random sites. Another learned potential relaxed 48 more starts. DFT relaxed 2 of the proposed structures.", "known_errors": ["Against 9 binding energies of H, O and small molecules on Ru, Rh and Ir, derived from measurements, the mean absolute error was 0.33 eV (29% of the mean size) in rev-vdW-DF2, 0.49 (43%) in r²SCAN+rVV10, 0.33 (29%) in optB88-vdW and 0.29 (25%) in RPBE. In rev-vdW-DF2, all of them were too strong. RPBE's error is mostly that of NH₃ and two alkanes, which it binds too weakly or not at all. In rev-vdW-DF2, 7 differences between them of over 0.2 eV (0.61 on average) were 25% off, and 100% had the right sign. So rev-vdW-DF2 missed our pass mark (0.2 eV and 25%, with differences under 50% off and 85% right in sign). Trends between faces are barely tested. No measured case had a halogen, a precursor or a large ligand, or was on Mo or a compound.", "A random 75 early fragments were searched again, about three times as hard and from another seed. In rev-vdW-DF2 that found a state over 0.1 eV lower (3% of a mean formation energy) in 6 of them, by at most 0.8 eV. The larger ones among them had had about 50 to 65 starts on PET-MAD, where later ones have 112."], "formation_energy_eV": {"reaction": "0.5 H2(g) → H*", "rev-vdW-DF2": -0.52, "r²SCAN+rVV10": -0.64, "optB88-vdW": -0.48, "RPBE": -0.37, "range": "0.27 eV, 54% of their mean size (0.16 eV without RPBE)", "signs": "agree"}, "in_rev-vdW-DF2": {"bonded": "H to 2 Rh", "bonds_to_the_slab_Å": {"H1–Rh(s)": [1.76, 1.76]}, "bader_charge_e": -0.16, "work_function_eV": {"clean": 5.37, "with_it": 5.41}, "d_band_centre_of_the_bonded_atoms_when_clean_eV": -1.69, "largest_move_of_a_slab_atom_Å": 0.03, "wavenumbers_cm-1": "258 975 1284", "poses_and_their_eV_above_it_on_the_structures_mesh": [["H to 2 Rh", 0.0], ["H to 4 Rh", 0.05]], "structure_Å": "H1 0.00 0.00 1.16; Rh(s) -1.35 0.00 0.02; Rh(s) 1.35 0.00 0.02"}, "run_times": ["a search for a fragment's poses with the learned potential PET-MAD (81 atoms): 82 s on 16 vCPUs (Intel Xeon).", "relaxations with a learned potential, and not DFT (81 atoms): 4 s on one shared H100.", "rev-vdW-DF2 relaxation of a slab, 3 runs (80 to 81 atoms): 67 to 146 s each on 16 vCPUs (Intel Xeon).", "rev-vdW-DF2 single point on a slab, with a search for lower electronic states, 4 runs (80 to 81 atoms): 26 to 531 s each on 16 vCPUs (AMD EPYC).", "r²SCAN+rVV10 single point on a slab, with a search for lower electronic states, 2 runs (80 to 81 atoms): 309 to 738 s each on 16 vCPUs (Intel Xeon).", "optB88-vdW single point on a slab, with a search for lower electronic states, 2 runs (80 to 81 atoms): 40 to 98 s each on 16 vCPUs (AMD EPYC, Intel Xeon).", "RPBE single point on a slab, with a search for lower electronic states, 2 runs (80 to 81 atoms): 41 s each on 16 vCPUs (AMD EPYC, Intel Xeon).", "rev-vdW-DF2 force constants of an adsorbate by finite differences in the DFT code (81 atoms): 144 s on 16 vCPUs (Intel Xeon)."]}